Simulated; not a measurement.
{"formula": "PbNb2O6", "space_group": "R3", "property": "infrared spectrum", "method": {"name": "r²SCAN, from the harmonic vibrations at Γ and the Born charges", "program": "dft", "known_error": "In our tests of r²SCAN on 200 measured infrared and Raman lines of 41 crystals, half of the frequencies were within 1.6% and nine in ten within 7%, soft ones worst, but no intensity was compared with a measurement."}, "notes": ["By symmetry, the optical modes are 26A + 26E, seen in both Raman and infrared spectra.", "Only a few kinds of bond are examined in naming a mode's motion, so it may also stretch others.", "An imaginary frequency means that in r²SCAN the crystal would distort along that vibration.", "The lines are at their harmonic, transverse frequencies, and a negative one is imaginary. Stability away from Γ wasn't calculated. Intensities are areas, averaged over directions and for a mole of the formula as it's written. A relative one has the largest as 100. Brackets give the direction of the field that is absorbed. Only the main shares of the kinetic energy are given.", "The values leave out spin–orbit coupling.", "The remaining notes are on the crystal's structure and ground state.", "The crystal's structure is within 0.1 Å of space group R-3.", "In a wide-gap oxide of Ti, V, Nb, Ta, Mo or W, the gap in r²SCAN is typically 0 to 15% below the measured edge of absorption, by our tests."], "caution": "Some of these results are doubtful; see the notes after them.", "values": {"infrared_active_lines": 52, "strongest_line_cm-1": null, "as_calculated_for_the_unstable_structure": {"strongest_line_cm-1": 636, "its_intensity_km_per_mol": 3268, "total_intensity_km_per_mol": 17010, "highest_polar_longitudinal_frequency_cm-1": 917, "lines": [{"frequency_cm-1": -43, "symmetry": "E (⊥ c)", "relative_intensity": 12, "raman_active": true, "kinetic_energy": "Pb 84%"}, {"frequency_cm-1": 6, "symmetry": "A (∥ c)", "relative_intensity": 2, "raman_active": true, "kinetic_energy": "Pb 80%"}, {"frequency_cm-1": 60, "symmetry": "E (⊥ c)", "relative_intensity": 0, "raman_active": true, "kinetic_energy": "Pb 94%"}, {"frequency_cm-1": 70, "symmetry": "E (⊥ c)", "relative_intensity": 15, "raman_active": true, "kinetic_energy": "Pb 64%, O 23%"}, {"frequency_cm-1": 77, "symmetry": "A (∥ c)", "relative_intensity": 0, "raman_active": true, "kinetic_energy": "Nb 94%"}, {"frequency_cm-1": 88, "symmetry": "A (∥ c)", "relative_intensity": 0, "raman_active": true, "kinetic_energy": "Pb 91%"}, {"frequency_cm-1": 92, "symmetry": "A (∥ c)", "relative_intensity": 0, "raman_active": true, "kinetic_energy": "Nb 76%"}, {"frequency_cm-1": 101, "symmetry": "A (∥ c)", "relative_intensity": 0, "raman_active": true, "kinetic_energy": "Pb 45%, Nb 34%, O 21%"}, {"frequency_cm-1": 108, "symmetry": "E (⊥ c)", "relative_intensity": 0, "raman_active": true, "kinetic_energy": "O 77%, Nb 21%"}, {"frequency_cm-1": 138, "symmetry": "A (∥ c)", "relative_intensity": 0, "raman_active": true, "kinetic_energy": "Nb 89%"}, {"frequency_cm-1": 153, "symmetry": "A (∥ c)", "relative_intensity": 0, "raman_active": true, "kinetic_energy": "O 68%, Nb 23%"}, {"frequency_cm-1": 168, "symmetry": "E (⊥ c)", "relative_intensity": 0, "raman_active": true, "kinetic_energy": "O 74%, Nb 25%"}, {"frequency_cm-1": 172, "symmetry": "E (⊥ c)", "relative_intensity": 5, "raman_active": true, "kinetic_energy": "O 54%, Nb 46%"}, {"frequency_cm-1": 194, "symmetry": "A (∥ c)", "relative_intensity": 0, "raman_active": true, "kinetic_energy": "O 93%"}, {"frequency_cm-1": 197, "symmetry": "E (⊥ c)", "relative_intensity": 0, "raman_active": true, "kinetic_energy": "Nb 78%, O 19%"}, {"frequency_cm-1": 201, "symmetry": "E (⊥ c)", "relative_intensity": 13, "raman_active": true, "kinetic_energy": "Nb 54%, O 41%"}, {"frequency_cm-1": 211, "symmetry": "A (∥ c)", "relative_intensity": 0, "raman_active": true, "kinetic_energy": "O 96%"}, {"frequency_cm-1": 235, "symmetry": "E (⊥ c)", "relative_intensity": 20, "raman_active": true, "kinetic_energy": "O 76%, Nb 24%"}, {"frequency_cm-1": 237, "symmetry": "E (⊥ c)", "relative_intensity": 0, "raman_active": true, "kinetic_energy": "O 61%, Nb 39%"}, {"frequency_cm-1": 243, "symmetry": "A (∥ c)", "relative_intensity": 12, "raman_active": true, "kinetic_energy": "O 88%"}, {"frequency_cm-1": 248, "symmetry": "A (∥ c)", "relative_intensity": 0, "raman_active": true, "kinetic_energy": "O 66%, Nb 33%"}, {"frequency_cm-1": 255, "symmetry": "E (⊥ c)", "relative_intensity": 86, "raman_active": true, "kinetic_energy": "O 67%, Nb 31%"}, {"frequency_cm-1": 265, "symmetry": "E (⊥ c)", "relative_intensity": 0, "raman_active": true, "kinetic_energy": "O 64%, Nb 36%"}, {"frequency_cm-1": 266, "symmetry": "A (∥ c)", "relative_intensity": 0, "raman_active": true, "kinetic_energy": "O 84%, Nb 16%"}, {"frequency_cm-1": 275, "symmetry": "E (⊥ c)", "relative_intensity": 9, "raman_active": true, "kinetic_energy": "O 84%, Nb 15%"}, {"frequency_cm-1": 296, "symmetry": "A (∥ c)", "relative_intensity": 0, "raman_active": true, "kinetic_energy": "O 96%"}, {"frequency_cm-1": 305, "symmetry": "A (∥ c)", "relative_intensity": 27, "raman_active": true, "kinetic_energy": "O 75%, Nb 23%"}, {"frequency_cm-1": 315, "symmetry": "E (⊥ c)", "relative_intensity": 0, "raman_active": true, "kinetic_energy": "O 80%, Nb 20%"}, {"frequency_cm-1": 341, "symmetry": "E (⊥ c)", "relative_intensity": 56, "raman_active": true, "kinetic_energy": "O 91%"}, {"frequency_cm-1": 352, "symmetry": "A (∥ c)", "relative_intensity": 6, "raman_active": true, "kinetic_energy": "O 68%, Nb 32%"}, {"frequency_cm-1": 352, "symmetry": "E (⊥ c)", "relative_intensity": 0, "raman_active": true, "kinetic_energy": "O 76%, Nb 24%"}, {"frequency_cm-1": 367, "symmetry": "A (∥ c)", "relative_intensity": 0, "raman_active": true, "kinetic_energy": "O 83%, Nb 17%"}, {"frequency_cm-1": 372, "symmetry": "E (⊥ c)", "relative_intensity": 20, "raman_active": true, "kinetic_energy": "O 79%, Nb 21%"}, {"frequency_cm-1": 410, "symmetry": "A (∥ c)", "relative_intensity": 2, "raman_active": true, "kinetic_energy": "O 91%", "motion": "stretches Nb–O"}, {"frequency_cm-1": 416, "symmetry": "A (∥ c)", "relative_intensity": 0, "raman_active": true, "kinetic_energy": "O 79%, Nb 21%"}, {"frequency_cm-1": 417, "symmetry": "E (⊥ c)", "relative_intensity": 0, "raman_active": true, "kinetic_energy": "O 69%, Nb 31%"}, {"frequency_cm-1": 418, "symmetry": "E (⊥ c)", "relative_intensity": 11, "raman_active": true, "kinetic_energy": "O 75%, Nb 25%", "motion": "stretches Nb–O"}, {"frequency_cm-1": 436, "symmetry": "A (∥ c)", "relative_intensity": 0, "raman_active": true, "kinetic_energy": "O 99%", "motion": "stretches Nb–O"}, {"frequency_cm-1": 468, "symmetry": "E (⊥ c)", "relative_intensity": 0, "raman_active": true, "kinetic_energy": "O 97%", "motion": "stretches Nb–O"}, {"frequency_cm-1": 469, "symmetry": "A (∥ c)", "relative_intensity": 0, "raman_active": true, "kinetic_energy": "O 68%, Nb 31%"}, {"frequency_cm-1": 489, "symmetry": "E (⊥ c)", "relative_intensity": 48, "raman_active": true, "kinetic_energy": "O 95%", "motion": "stretches Nb–O"}, {"frequency_cm-1": 519, "symmetry": "A (∥ c)", "relative_intensity": 13, "raman_active": true, "kinetic_energy": "O 87%", "motion": "stretches Nb–O"}, {"frequency_cm-1": 521, "symmetry": "E (⊥ c)", "relative_intensity": 0, "raman_active": true, "kinetic_energy": "O 99%", "motion": "stretches Nb–O"}, {"frequency_cm-1": 564, "symmetry": "A (∥ c)", "relative_intensity": 0, "raman_active": true, "kinetic_energy": "O 98%", "motion": "stretches Nb–O"}, {"frequency_cm-1": 604, "symmetry": "A (∥ c)", "relative_intensity": 0, "raman_active": true, "kinetic_energy": "O 99%", "motion": "stretches Nb–O"}, {"frequency_cm-1": 636, "symmetry": "A (∥ c)", "relative_intensity": 100, "raman_active": true, "kinetic_energy": "O 93%", "motion": "stretches Nb–O"}, {"frequency_cm-1": 657, "symmetry": "E (⊥ c)", "relative_intensity": 47, "raman_active": true, "kinetic_energy": "O 90%", "motion": "stretches Nb–O"}, {"frequency_cm-1": 661, "symmetry": "A (∥ c)", "relative_intensity": 0, "raman_active": true, "kinetic_energy": "O 93%", "motion": "stretches Nb–O"}, {"frequency_cm-1": 684, "symmetry": "E (⊥ c)", "relative_intensity": 0, "raman_active": true, "kinetic_energy": "O 89%", "motion": "stretches Nb–O"}, {"frequency_cm-1": 846, "symmetry": "A (∥ c)", "relative_intensity": 0, "raman_active": true, "kinetic_energy": "O 100%", "motion": "stretches Nb–O"}, {"frequency_cm-1": 873, "symmetry": "E (⊥ c)", "relative_intensity": 11, "raman_active": true, "kinetic_energy": "O 93%", "motion": "stretches Nb–O"}, {"frequency_cm-1": 917, "symmetry": "E (⊥ c)", "relative_intensity": 0, "raman_active": true, "kinetic_energy": "O 95%", "motion": "stretches Nb–O"}]}}, "structure": {"cell": {"a": 10.515, "c": 11.62}, "sites": [["Pb", "3a", 0, 0, 0], ["Pb", "3a", 0, 0, 0.3177], ["Pb", "3a", 0, 0, 0.6392], ["Nb", "9b", 0.0043, 0.6526, 0.838], ["Nb", "9b", 0.0186, 0.3377, 0.1352], ["O", "9b", 0.0017, 0.2806, 0.3173], ["O", "9b", 0.0283, 0.5143, 0.4545], ["O", "9b", 0.0546, 0.669, 0.9892], ["O", "9b", 0.0951, 0.1908, 0.1304], ["O", "9b", 0.1808, 0.362, 0.5184], ["O", "9b", 0.1917, 0.0962, 0.5099]], "relaxed_in": "r²SCAN", "starting_structure": "a calculated one from the Materials Project"}, "ground_state": {"method": "r²SCAN", "program": "dft", "energy_above_hull_meV_per_atom": 0, "magnetic_order": "none"}, "notes_on_the_results": {"notes": ["The second strongest line, at 255 cm⁻¹, is 86% as strong as the strongest, so a small error could make them change places. No line or strength counts as a value, since the structure is unstable.", "The Born charges, as means over directions and each element's atoms, are 3.27 for Pb, 7.27 for Nb and −2.97 for O. A line's dipole needn't follow from the mean Born charges, since their principal values run from −6.56 to −1.16 for O."]}, "run_times": {"this_property": ["r²SCAN DFPT Γ-point phonons, permittivity and Born charges with their ground state (27 atoms, 32 k-points, further k-points of its own for the field's response): 89 s on 16 vCPUs (AMD EPYC)."]}}